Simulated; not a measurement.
{"formula": "Rb2NpBr2Cl4", "space_group": "I4/mmm", "property": "magnetic ground state among collinear orders", "method": {"name": "r²SCAN+U (U = 1 eV on Np)", "program": "dft", "known_error": "Our tests don't give its error for the magnetic order of a compound of Np or Pu, and it can choose the wrong order, or give one to a crystal that really has none."}, "notes": ["The moments are spins alone, and a site's is that within a sphere whose radius is about 0.4 of its atom's shortest bond.", "The values with spin–orbit coupling rest on a further run, with no atom moved and the spins started along c. All the others leave it out. A small change in an actinide's spin doesn't show that the coupling matters little.", "The moments on neptunium are the spins alone, without the orbital moment, which opposes the spin and is usually as large or larger. The real moments on neptunium, and their order, may be quite different, or they may vanish.", "With spin–orbit coupling a gap in r²SCAN+U is usually too narrow, so it needn't be nearer the real one than the gap without."], "caution": "Some of these results are doubtful; see the notes after them.", "values": {"magnetic_order": "antiferromagnetic", "kind_of_order_is_decided_in_this_method": false, "net_moment_μB_per_formula_unit": 0.0, "site_moments_μB": {"Np": [2.88, -2.88]}, "with_spin_orbit": {"sizes_of_spin_moments_μB": {"Np": 2.74}}, "without_it_on_the_same_k_points": {"sizes_of_spin_moments_μB": {"Np": 2.88}}, "list_of_orders": [{"order": "the ground state's order (spins opposed in none of the Np–Np pairs at 7.47 Å and all at 7.57 Å)", "energy_meV_per_magnetic_atom": -0.3}, {"order": "spins opposed in all of the Np–Np pairs at 7.47 Å and half at 7.57 Å", "energy_meV_per_magnetic_atom": -0.3}, {"order": "spins opposed in half of the Np–Np pairs at 7.47 Å and half at 7.57 Å", "energy_meV_per_magnetic_atom": -0.2}, {"order": "parallel spins", "energy_meV_per_magnetic_atom": 0}]}, "structure": {"cell": {"a": 7.473, "c": 10.831}, "sites": [["Rb", "4d", 0, 0.5, 0.25], ["Np", "2a", 0, 0, 0], ["Br", "4e", 0, 0, 0.2562], ["Cl", "8h", 0.2458, 0.2458, 0]], "relaxed_in": "r²SCAN+U (U = 1 eV on Np)", "starting_structure": "a calculated one from the Alexandria database"}, "ground_state": {"method": "r²SCAN+U", "program": "dft", "energy_above_hull_meV_per_atom": 7}, "notes_on_the_results": {"notes": ["By their coarse meshes of k-points, the list's energies can be several meV off.", "The magnetic order is undecided, since the lowest states are too close to rank with confidence. One of them has a net moment of 3.0 μB per formula unit, and the values are for another. Spins are parallel out to 7.47 Å, and opposed in all of the Np–Np pairs at 7.57 Å and in none at 10.57 Å. The spins form alternating (001) layers, 5.4 Å apart. With its spins parallel, the net moment is 3.00 μB per formula unit, which counts the spin outside the spheres too. The spins lie 7.5 Å or more apart and hardly couple, so they would be paramagnetic at all but the lowest temperatures.", "This is the lowest state found from five collinear starts. The list's distances and energies, per Np, are from rougher runs with fewer k-points, on the structure relaxed from parallel spins. With the full k-points, and relaxed only where that promised a gain, this state lies 0.4 meV per Np below parallel spins. Relaxing this order promised next to no gain, so its structure is the one to which the parallel start relaxed. The gap depends on the order: in r²SCAN+U and on the same k-points, another state, with a net moment of 3.0 μB per formula unit, has a gap that is 0.17 eV narrower. The list leaves out the state without moments, which lies at +2807.", "The electrons with a U may settle in several states, and this is the lowest that a search found in this cell. A run that starts from free atoms' orbitals, with high parallel spins, ends instead in another insulating state. That lies 78 meV per atom above the lowest state that a search of the orbitals finds, with both on a starting guess that a learned potential had relaxed and DFT hadn't."]}}